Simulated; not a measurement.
{"formula": "MgNiCoF6", "space_group": "P-31c", "property": "band gap and magnetic moments under pressure", "method": {"name": "r²SCAN+U (U = 2.4 eV on Ni and 2.3 eV on Co), from cells of slightly less and more volume with the shape and atoms relaxed, at 0 K", "program": "dft", "known_error": "In our tests of r²SCAN on nine mostly stiff crystals without moments, the gap's dE/d ln V was on average 1.0 eV from the measured one and its dE/dP 7 meV per GPa, though a soft crystal's error per GPa can be many times that, and those tests say nothing of a magnet's slopes."}, "notes": ["The remaining notes are on the crystal's structure and ground state.", "In our tests on five chlorides and bromides, the gap in r²SCAN with a U was up to 1.5 eV too narrow. We have tested no fluoride, whose gap may be several eV too narrow.", "r²SCAN+U can choose the wrong magnetic order, or give one to a crystal that really has none."], "values": {"gap_slope_with_pressure_meV_per_GPa": -10.3, "gap_slope_with_log_volume_eV": 1.13, "least_direct_gap_slope_with_log_volume_eV": 1.17, "log_moment_slope_with_log_volume": 0.03, "hydrostatic_bulk_modulus_GPa": 109}, "structure": {"cell": {"a": 5.116, "c": 8.71}, "sites": [["Mg", "2c", "1/3", "2/3", 0.25], ["Ni", "2b", 0, 0, 0], ["Co", "2d", "2/3", "1/3", 0.25], ["F", "12i", 0.0091, 0.3363, 0.1285]], "relaxed_in": "r²SCAN+U (U = 2.4 eV on Ni and 2.3 eV on Co)", "starting_structure": "a calculated one from the Alexandria database"}, "ground_state": {"method": "r²SCAN+U", "program": "dft", "energy_above_hull_meV_per_atom": 40, "band_gap_eV": 4.06, "magnetic_order": "ferrimagnetic"}, "notes_on_the_results": {"notes": ["With 2% less and more volume (steps of 0.02 in ln V), and the shape and atoms relaxed, in the same magnetic order, the pressure changes by +2.27 and −2.09 GPa, which is a bulk modulus of 109 GPa. Each 1% of volume changes a by 0.23% and c by 0.53%.", "The r²SCAN+U gap changes by −24 meV when squeezed and by +21 meV when stretched, so dE/d ln V is 1.13 eV and dE/dP is −10.3 meV per GPa.", "The least direct gap changes by −24 meV when squeezed and by +23 meV when stretched, so its dE/d ln V is 1.17 eV and its dE/dP is −10.7 meV per GPa.", "The integral of the spin density's size, which is 0.54 μB per atom, changes by −0.06% when squeezed and by +0.06% when stretched, so d ln m/d ln V is 0.03. The net moment doesn't change."]}, "run_times": {"this_property": ["r²SCAN+U relaxation in a fixed cell, 5 runs (18 atoms, 320 k-points, spin-polarised): from 18 s (2 steps) to 27 s (3 steps) on 16 vCPUs (AMD EPYC), summing to 1.9 min.", "r²SCAN+U single point with band energies, 3 runs (18 atoms, 320 k-points, bands at 24 k-points, spin-polarised): 14 to 16 s each on 16 vCPUs (AMD EPYC), summing to 46 s.", "Together these used 43 vCPU-minutes."]}}